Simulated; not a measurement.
{"formula": "BaPd2SbP", "space_group": "I4/mmm", "property": "electric field gradients and quadrupole couplings", "method": {"name": "r²SCAN", "program": "dft", "known_error": "In our tests on 74 crystals, 83 quadrupole couplings of various elements lay typically 10% from the measured ones, and within 25% four times in five, though small ones can be far off."}, "notes": ["The gradients are for atoms at rest. Vzz is the tensor's principal value of largest size. A coupling is the size of eQVzz/h, for the isotope's tabulated quadrupole moment Q (Stone, IAEA, INDC(NDS)-0833, 2021). A site's number counts its element's sites in the structure's order.", "Spin–orbit coupling is left out, which can move the gradients at and beside Sb. In our tests it moved some heavy elements' by next to nothing, and Bi's in Bi₂Se₃ by over half."], "caution": "Some of these results are doubtful; see the notes after them.", "values": {"sites": {"Ba": {"Vzz_1e21_V_per_m2": -2.95, "asymmetry": 0.0, "isotope": "137Ba", "quadrupole_coupling_size_MHz": 16.8, "highest_NQR_line_MHz": 8.41}, "Pd1": {"Vzz_1e21_V_per_m2": null}, "Pd2": {"Vzz_1e21_V_per_m2": null}, "Sb": {"Vzz_1e21_V_per_m2": 16.3, "asymmetry": 0.0, "Vzz_axis": "along c (along its bonds to Pd and Sb)", "isotope": "121Sb", "quadrupole_coupling_size_MHz": 214, "highest_NQR_line_MHz": 64.1}, "P": {"Vzz_1e21_V_per_m2": -5.9, "asymmetry": 0.0}}}, "structure": {"cell": {"a": 4.58, "c": 21.191}, "sites": [["Ba", "4e", 0, 0, 0.1334], ["Pd", "4c", 0, 0.5, 0], ["Pd", "4e", 0, 0, 0.2933], ["Sb", "4e", 0, 0, 0.4289], ["P", "4d", 0, 0.5, 0.25]], "relaxed_in": "r²SCAN", "starting_structure": "a calculated one, made by putting other elements into a structure from the Materials Project or the Crystallography Open Database and relaxing it with the learned potential PET-OMat"}, "ground_state": {"method": "r²SCAN", "program": "dft", "energy_above_hull_meV_per_atom": 31, "magnetic_order": "none"}, "notes_on_the_results": {"notes": ["In 10²¹ V/m², Vzz comes out as +4.55 (asymmetry 0.35) at Pd1 and +1.21 (asymmetry 0.00) at Pd2. That isn't given as a value, since it's what is left of large parts that cancel, on which our codes have disagreed.", "By Löwdin's projections, Sb's p orbital along the axis of Vzz holds 1.07 electrons, and the two across it 1.23 each on average. These counts move charge from anions to cations, so they compare only between sites with like neighbours, and to about 0.03 electron. In our tests an imbalance of under 0.2 electron followed the gradient poorly.", "At Ba and P, a coarser mesh of k-points may change the gradient by up to a quarter, or by 0.04 × 10²¹ V/m² where it is small."]}, "run_times": {"this_property": ["r²SCAN single point with electric field gradients (10 atoms, 1,944 k-points): 21 s on 16 vCPUs (AMD EPYC).", "r²SCAN single point with electric field gradients (10 atoms, 800 k-points): 30 s on 4 vCPUs (AMD EPYC).", "r²SCAN single point (10 atoms, 512 k-points): 41 s on 4 vCPUs (AMD EPYC).", "Together these used 10 vCPU-minutes."]}}